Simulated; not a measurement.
{"formula": "WMoTe2Se2", "space_group": "P-3m1", "property": "spin–orbit splittings at the band edges", "method": {"name": "r²SCAN with spin–orbit coupling", "program": "dft", "known_error": "In our tests on 11 semiconductors with no atom heavier than tellurium, r²SCAN's split-off energies were typically 5% under the measured ones (in Carrier and Wei, arXiv:cond-mat/0403409), while its gaps are usually too narrow, and its spin splittings have had only one test against measurement (Sakano et al., arXiv:1205.3005)."}, "notes": ["The bands, and so the gap, were made self-consistent with spin–orbit coupling, with no atom moved.", "The crystal has an inversion, which with time reversal keeps every level twofold, so no band's spins are split.", "The remaining notes are on the crystal's structure and ground state.", "Without spin–orbit coupling, a narrow gap in r²SCAN+rVV10 of a compound of Sb, Te, Hg or Tl can be too wide as well as too narrow."], "structure": {"cell": {"a": 3.412, "c": 27.416}, "sites": [["W", "2d", "1/3", "2/3", 0.1181], ["Mo", "2d", "1/3", "2/3", 0.6319], ["Te", "2d", "1/3", "2/3", 0.3009], ["Te", "2d", "1/3", "2/3", 0.4354], ["Se", "2d", "1/3", "2/3", 0.8225], ["Se", "2d", "1/3", "2/3", 0.9412]], "relaxed_in": "r²SCAN+rVV10", "starting_structure": "a calculated one from the Alexandria database"}, "values": {"r²SCAN_gap_without_the_coupling_eV": 0.73, "r²SCAN_gap_with_the_coupling_eV": 0.64, "valence_top_at": "K", "conduction_bottom_at": "K", "valence_spin_splitting_meV": 0, "valence_spin_splitting_coefficient_α_eV_Å": 0, "conduction_spin_splitting_meV": 0, "conduction_spin_splitting_coefficient_α_eV_Å": 0}, "ground_state": {"method": "r²SCAN+rVV10", "program": "dft", "energy_above_hull_meV_per_atom": 35, "magnetic_order": "none"}, "notes_on_the_results": {"notes": ["Without the coupling, neither edge is a threefold level that lies clear of the other bands, so no split-off energy is given."]}, "run_times": {"this_property": ["r²SCAN single point, 2 runs (12 atoms): 8 s (49 k-points) and 14 s (144 k-points) on 4 vCPUs (AMD EPYC).", "r²SCAN single point with band energies (12 atoms, 144 k-points, bands at 65 k-points): 10 s on 16 vCPUs (AMD EPYC).", "r²SCAN single point with band energies (12 atoms, 144 k-points, bands at 24 k-points): 23 s on 4 vCPUs (AMD EPYC).", "r²SCAN+SOC single point with band energies (12 atoms, 64 k-points, with a search for the band edges over many further k-points): 10 s on 16 vCPUs (AMD EPYC).", "Together these used 8.3 vCPU-minutes."]}}